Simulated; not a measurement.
{"formula": "LiZnAsO4·H2O", "space_group": "Pna2_1", "property": "large polarons", "method": {"name": "r²SCAN, by Fröhlich's model and Feynman's solution of it, from the band masses, the Born charges and the vibrations at Γ", "program": "dft", "known_error": "In our tests on six simple semiconductors and halides, the electrons' coupling lay within 20% of the value that follows from measurements in five (listed by Devreese, arXiv:cond-mat/0004497) and was half of it in CuCl (whose measured phonon we took from memory), and holes, edges of d or f bands and compounds of Pb, Bi or Po weren't tested."}, "notes": ["Spin–orbit coupling is left out. Where an edge is made of the levels of As, other than s levels, it can change that carrier's mass severalfold, and the other values change with the mass.", "Masses are in electron masses, at the polar phonons' energy from each band edge, and α is the Fröhlich coupling. The model leaves out short-range forces, which can trap a carrier whatever its α.", "Here k is in the reciprocal vectors of the cell that is given.", "The remaining notes are on the crystal's structure and ground state.", "The gap in r²SCAN is typically 20 to 30% too narrow, by our tests."], "structure": {"cell": {"a": 11.032, "b": 8.221, "c": 5.098}, "sites": [["Li", "4a", 0.1827, 0.1737, 0], ["Zn", "4a", 0.1222, 0.3685, 0.499], ["H", "4a", 0.0167, 0.9609, 0.3431], ["H", "4a", 0.035, 0.8312, 0.5677], ["As", "4a", 0.1674, 0.5828, 0.9945], ["O", "4a", 0.0182, 0.0838, 1.0028], ["O", "4a", 0.0418, 0.6842, 0.9034], ["O", "4a", 0.1639, 0.3923, 0.867], ["O", "4a", 0.183, 0.5665, 0.3239], ["O", "4a", 0.2115, 0.1803, 0.3694]], "relaxed_in": "r²SCAN", "starting_structure": "a measured one from the Crystallography Open Database"}, "values": {"electron_frohlich_coupling": 2.77, "electron_polaron_binding_meV": 155, "electron_polaron_mass_m_e": 0.87, "hole_frohlich_coupling": 10.3, "hole_polaron_binding_meV": null, "hole_polaron_mass_m_e": null, "mean_longitudinal_polar_phonon_meV": 54}, "ground_state": {"method": "r²SCAN", "program": "dft", "energy_above_hull_meV_per_atom": 15, "magnetic_order": "none"}, "notes_on_the_results": {"notes": ["ε∞ is 2.64 and ε₀ is 7.06, and 1/ε∞ − 1/ε₀, as a mean over directions, is 0.233. The longitudinal polar modes that screen most lie between 18 and 111 meV. One mean stands for them only roughly.", "Electrons, at Γ: the conductivity mass is 0.49, and α uses ⟨√m⟩² = 0.48. Summed over the polar modes, α is 2.77, and with a mean phonon of 54 meV the length √(ħ/2mω) is 12.1 Å. The polaron is bound by 155 meV, and its mass is 0.87.", "Holes, at the zone-boundary point k = (0, 0.5, 0): the conductivity mass is 8.0, and α uses ⟨√m⟩² = 6.6, over 2 bands. Summed over the polar modes, α is 10.32, and with a mean phonon of 53 meV the length √(ħ/2mω) is 3.3 Å. The polaron is bound by 757 meV, and its mass is 1300. With the band's anisotropy, the coupling adds to the polaron's mass, to first order, as α = 11.80 would in a round band. The bands' mixing, which is left out, would make the polaron heavier. By direction and band, the masses run from about 2.5 to 13 or more, so one mass stands for them only roughly. The polaron's binding and mass count as no value, since so strongly coupled a carrier may well trap itself and hop, which a large polaron's model doesn't describe.", "Each band within 0.12 eV of an edge is calculated out to 0.4 Å⁻¹ from it, and interpolated smoothly between the calculated directions. The conductivity mass is from the carriers' mean squared speed in those bands, by Boltzmann's weights. Their kT is set to two fifths of the phonons' energy, so that a parabolic band's current would be carried at that energy.", "For the coupling and the range of masses, a band is taken as a parabola in each direction, which understates α and the polaron's mass where it flattens further out. Where it doesn't reach the phonons' energy, the parabola is fitted where it comes nearest to that, and is rough. In the coupling, a split-off band counts by its Boltzmann factor at 300 K, or is left out if it's over 0.04 eV away and flat in some direction. A polaron's mass is the conductivity mass times the factor that Feynman's whole solution gives for the ellipsoid that best fits its band."]}, "run_times": {"this_property": ["r²SCAN DFPT Γ-point phonons, permittivity and Born charges with their ground state (40 atoms, 24 k-points, further k-points of its own for the field's response): 9.8 min on 4 vCPUs (Intel Xeon 6975P-C).", "r²SCAN single point with band energies, 2 runs (40 atoms, 24 k-points, bands at 56 k-points): 43 to 53 s each on 16 vCPUs (Intel Xeon).", "Together these used 65 vCPU-minutes."]}}